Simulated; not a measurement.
{"material": "amorphous Ti₅₃Nb₃₇La₁₀ oxide", "family": "optical oxide films and glasses", "design": {"base": "Ti", "second": "La", "second_percent": 10, "third": "Nb", "third_percent": 37, "fourth": null, "fourth_percent": 0}, "nominal_atomic_percent": {"La": 3.19, "Nb": 11.8, "O": 68.1, "Ti": 16.91}, "method": "One cell of this glass, which learned potentials quenched from the melt and DFT then relaxed. One cell's values scatter about the glass's. Springs kept the hot anions from pairing. So fast a quench leaves more disorder than a real glass has, and the composition may really crystallise or unmix. VASP then calculated the cells in r²SCAN+rVV10 at one k-point, without spin. A cell counts as relaxed if no force is over 0.15 eV/Å. A learned potential proposes how the ions follow a strain or a field, and directions in which it slides are pinned. That can leave one cell's modulus a fifth too high. The moduli are Voigt's averages, an upper bound. Neighbours are counted within 1.32 times the cation's usual distance to its three nearest anions, and their means are over the cations. The mean bond length averages each kind of bond's median. The formation energy is from the elements' crystals and molecules, whose runs had their own cutoff and k-meshes, with no correction. The electrons' responses are plain r²SCAN's. The spectrum is of independent electrons on a finer mesh, with the empty bands raised by HSE06's shift. Tauc's line is fitted where α is 30,000 to 200,000 per cm, and no gap is given where it ends well below the cells' lowest transitions. The index is at 633 nm, from ε∞ in a finite field, with that spectrum's dispersion.", "check_against_measurements": {"summary": "Against measurements on dense films and bulk glasses of oxides and oxynitrides, this method's mean error, and its root-mean-square error in a change, were: density 1% low and 5% (45 cases); Young's modulus 18% low and 21% (29 cases); index 1% high and 3% (34 cases); dielectric constant κ 3% low and 37% (76 cases); Tauc gap 13% low and 23% (31 cases, and 1 with no value). Over amorphous materials of all sorts, they were 1% high and 2% for 50 bond lengths, and 1% high and 13% for 53 coordination numbers. No formation energy or thermal conductivity was compared.", "properties": {"density": {"bar": "met", "least_change_taken_as_resolved": "12%"}, "Young's modulus": {"bar": "missed, with an error in a change of 21% (23% among films), against a bar of 11% and 64% for predicting no change", "least_change_taken_as_resolved": "26%"}, "refractive index": {"bar": "missed, with an error in a change of 4.1% among films, against a bar of 3.5% and 19% for predicting no change", "least_change_taken_as_resolved": "7%"}, "dielectric constant κ": {"bar": "missed, with an error in a change of 37% (45% among films), against a bar of 15% and 90% for predicting no change", "least_change_taken_as_resolved": "57%"}, "Tauc gap": {"bar": "missed, with an error in a change of 23%, against a bar of 9% and 39% for predicting no change", "least_change_taken_as_resolved": "26%"}, "mean bond length": {"bar": "missed, with an error in a change of 2.7% among films, against a bar of 2% and 22% for predicting no change", "least_change_taken_as_resolved": "4%"}, "mean coordination number": {"bar": "missed, with an error in a change of 13% (15% among films), against a bar of 10% and 69% for predicting no change", "least_change_taken_as_resolved": "17%"}}}, "atoms_in_the_cell": {"La": 3, "Nb": 13, "O": 71, "Ti": 17}, "density_g_per_cm3": 4.376, "youngs_modulus_gpa": 79.593, "mean_coordination": 5.758, "mean_bond_length_angstrom": 2.019, "formation_energy_ev_per_atom": -3.157, "bulk_modulus_gpa": 63.084, "shear_modulus_gpa": 30.857, "failures": [], "structure_from_the_learned_potential": {"cubic_cell_side_angstrom": 11.141, "positions_angstrom": {"La": [[6.108, 9.673, 8.426], [2.733, 0.375, 0.514], [1.67, 8.698, 8.957]], "Nb": [[0.899, 8.856, 2.084], [7.668, 7.652, 6.118], [6.362, 10.835, 0.743], [0.143, 2.67, 1.55], [8.211, 1.978, 5.482], [10.065, 7.285, 0.296], [2.651, 1.456, 8.163], [8.2, 4.135, 0.231], [3.776, 8.152, 0.734], [0.708, 7.531, 5.801], [4.267, 9.258, 5.546], [0.594, 2.252, 5.187], [10.053, 11.069, 10.71]], "O": [[3.622, 7.86, 10.109], [1.928, 9.193, 0.423], [0.285, 3.717, 10.785], [2.852, 5.005, 0.353], [2.324, 2.924, 4.675], [8.788, 3.665, 9.7], [11.131, 2.189, 3.321], [2.59, 7.594, 2.267], [9.969, 2.135, 6.155], [4.99, 3.568, 0.708], [8.163, 8.948, 7.229], [6.351, 9.184, 10.757], [1.313, 6.327, 4.322], [5.913, 8.051, 6.342], [1.591, 1.363, 6.651], [3.451, 3.393, 7.244], [7.708, 5.981, 7.265], [5.943, 3.4, 8.849], [5.866, 0.479, 9.985], [3.53, 5.53, 5.492], [4.619, 2.835, 3.113], [6.958, 5.47, 10.524], [8.247, 10.909, 0.156], [5.773, 10.421, 4.998], [2.689, 8.151, 5.152], [10.467, 9.248, 1.08], [8.342, 4.068, 5.578], [0.373, 8.72, 4.053], [2.388, 11.073, 9.206], [1.673, 10.426, 2.78], [4.402, 9.892, 0.985], [10.036, 6.761, 5.957], [7.085, 2.439, 0.259], [0.851, 4.391, 2.227], [1.679, 6.721, 7.156], [7.105, 4.258, 2.021], [8.634, 7.855, 10.363], [1.237, 2.573, 8.888], [3.705, 5.121, 3.107], [7.041, 1.686, 6.86], [10.456, 4.334, 7.861], [9.959, 1.352, 9.492], [0.273, 7.2, 10.288], [5.021, 1.174, 1.0], [0.819, 9.256, 6.53], [0.245, 0.85, 0.673], [6.911, 6.18, 4.172], [9.391, 5.168, 3.378], [6.62, 9.451, 2.271], [11.141, 4.229, 5.163], [6.888, 0.66, 2.434], [7.738, 8.59, 4.316], [5.419, 3.463, 5.601], [8.417, 0.289, 4.68], [10.785, 9.88, 9.604], [0.233, 0.37, 4.839], [3.994, 9.353, 7.367], [3.522, 2.385, 9.937], [3.128, 10.682, 5.081], [11.063, 7.025, 2.093], [4.798, 7.885, 3.918], [7.334, 2.672, 3.851], [2.235, 2.571, 1.186], [4.791, 5.687, 7.946], [5.397, 7.233, 1.279], [6.321, 7.374, 9.122], [2.231, 5.051, 8.971], [4.496, 1.09, 7.589], [9.501, 2.932, 1.228], [7.884, 7.238, 1.599], [9.519, 5.48, 0.499]], "Ti": [[5.373, 2.645, 7.235], [6.951, 7.438, 10.987], [0.032, 5.533, 3.249], [9.843, 4.873, 6.3], [3.492, 3.935, 1.635], [5.465, 2.284, 10.392], [3.317, 6.779, 3.943], [1.358, 10.212, 4.752], [10.544, 3.099, 9.247], [3.904, 3.835, 4.643], [7.755, 4.618, 3.761], [3.177, 5.23, 7.393], [6.478, 5.658, 8.626], [7.135, 10.404, 3.854], [2.132, 3.845, 10.234], [6.666, 7.594, 2.853], [6.165, 2.492, 2.151]]}}, "structure_relaxed_by_dft": {"cubic_cell_side_angstrom": 11.069, "positions_angstrom": {"La": [[6.128, 9.679, 8.337], [2.693, 0.344, 0.565], [1.681, 8.625, 8.911]], "Nb": [[0.882, 8.771, 2.071], [7.71, 7.651, 6.062], [6.282, 10.746, 0.735], [0.08, 2.622, 1.587], [8.202, 1.931, 5.476], [9.972, 7.18, 0.32], [2.607, 1.438, 8.093], [8.104, 4.057, 0.207], [3.759, 8.062, 0.718], [0.703, 7.555, 5.751], [4.301, 9.224, 5.478], [0.551, 2.273, 5.187], [9.978, 10.921, 10.671]], "O": [[3.636, 7.749, 10.02], [1.92, 9.09, 0.393], [0.277, 3.597, 10.709], [2.783, 4.955, 0.381], [2.253, 2.963, 4.642], [8.671, 3.58, 9.598], [10.845, 2.287, 3.378], [2.566, 7.507, 2.234], [9.942, 2.105, 6.254], [4.92, 3.539, 0.721], [8.197, 8.954, 7.172], [6.224, 9.083, 10.665], [1.324, 6.314, 4.311], [5.937, 8.041, 6.272], [1.606, 1.259, 6.556], [3.43, 3.402, 7.124], [7.786, 5.94, 7.175], [5.887, 3.34, 8.805], [5.716, 0.454, 9.945], [3.547, 5.549, 5.462], [4.582, 2.809, 3.152], [6.88, 5.427, 10.431], [8.134, 10.788, 0.067], [5.826, 10.382, 4.945], [2.687, 8.175, 5.087], [10.384, 9.211, 1.078], [8.294, 3.986, 5.564], [0.396, 8.713, 4.028], [2.33, 11.019, 9.173], [1.721, 10.341, 2.721], [4.372, 9.8, 1.056], [9.948, 6.808, 5.862], [6.99, 2.377, 0.252], [0.787, 4.381, 2.2], [1.69, 6.725, 7.089], [7.032, 4.204, 2.014], [8.578, 7.83, 10.302], [1.204, 2.662, 8.677], [3.67, 5.083, 3.108], [6.993, 1.606, 6.818], [10.341, 4.426, 7.872], [9.93, 1.297, 9.454], [0.28, 7.119, 10.269], [4.949, 1.156, 1.049], [0.853, 9.267, 6.485], [0.208, 0.803, 0.739], [6.865, 6.138, 4.169], [9.285, 5.119, 3.355], [6.628, 9.363, 2.233], [11.012, 4.268, 5.176], [6.889, 0.644, 2.39], [7.769, 8.522, 4.257], [5.449, 3.501, 5.571], [8.465, 0.279, 4.633], [10.704, 9.766, 9.533], [0.266, 0.419, 4.686], [3.996, 9.322, 7.298], [3.42, 2.405, 9.881], [3.212, 10.679, 4.962], [10.947, 6.987, 2.129], [4.789, 7.85, 3.874], [7.291, 2.601, 3.844], [2.18, 2.503, 1.329], [4.826, 5.631, 7.861], [5.376, 7.14, 1.279], [6.361, 7.342, 8.985], [2.239, 5.109, 8.917], [4.444, 1.088, 7.526], [9.378, 2.855, 1.188], [7.853, 7.14, 1.566], [9.452, 5.374, 0.468]], "Ti": [[5.359, 2.626, 7.176], [6.892, 7.373, 10.898], [0.006, 5.471, 3.302], [9.702, 4.934, 6.332], [3.425, 3.875, 1.674], [5.365, 2.276, 10.338], [3.298, 6.75, 3.914], [1.437, 10.212, 4.705], [10.453, 3.034, 9.152], [3.881, 3.824, 4.67], [7.667, 4.551, 3.772], [3.176, 5.243, 7.346], [6.508, 5.636, 8.533], [7.174, 10.338, 3.794], [2.089, 3.864, 10.142], [6.647, 7.512, 2.835], [6.112, 2.448, 2.173]]}}, "run_times": ["melt and quench on the learned potential PET-MAD-S 1.6 (with VASP's single points, to correct its pressure), 6 runs (97 to 104 atoms): 5,850 to 11,048 s each on 4 vCPUs (AMD EPYC, Intel Xeon).", "r²SCAN+rVV10 relaxation in VASP, 6 runs (97 to 104 atoms): 570 to 3,214 s each on 16 vCPUs (AMD EPYC, Intel Xeon).", "r²SCAN response to a field in VASP, 4 runs (97 to 103 atoms): 2,049 to 3,425 s each on 16 vCPUs (AMD EPYC, Intel Xeon).", "r²SCAN+rVV10 force constants in VASP, 4 runs (97 to 103 atoms): 931 to 1,347 s each on 16 vCPUs (AMD EPYC, Intel Xeon).", "r²SCAN+rVV10 elastic constants in VASP, 6 runs (97 to 104 atoms): 1,374 to 2,875 s each on 16 vCPUs (AMD EPYC).", "HSE06 levels in VASP, 4 runs (97 to 103 atoms): 336 to 572 s each on 16 vCPUs (AMD EPYC, Intel Xeon).", "r²SCAN optical spectrum in VASP, 4 runs (97 to 103 atoms): 899 to 1,443 s each on 16 vCPUs (AMD EPYC).", "r²SCAN response to a field in VASP (again, by damped steps, as the Born charges had missed their sum rule), 2 runs (100 to 103 atoms): 5,085 to 5,780 s each on 16 vCPUs (AMD EPYC)."]}